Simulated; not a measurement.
{"formula": "SnGe3O8", "space_group": "Immm", "property": "orbital make-up of the electronic states", "method": {"name": "r²SCAN, with Löwdin's projections of the states", "program": "our DFT code", "known_error": "In our tests on 61 crystals, our DFT code and VASP agreed within 0.05 eV on a centre and 1 point on a share nine times in ten, but another choice of orbitals often changes a share by 10 to 60% of itself, and typically moves a centre by 0.1 eV, or by 0.3 for an early metal's d and 0.7 for a metal's p."}, "notes": ["Our DFT code projects the states on free atoms' orbitals, made orthogonal by Löwdin's method, and our own script averages over energy, so counts and shares are approximate.", "A shell's centre is the mean energy of the middle 80% of its filled states, over all its element's atoms, and its marks are the means around their 10% and 90% points. Its count includes its share of the bonds, so a formally empty shell has one too.", "What a shell has below the lowest energy that is counted, as in the 2s bands of N, O and F, is left out, so its count can be short.", "Energies are from the valence-band top, and states are counted down to −12 eV, or −17 for Sn 5s and Ge 4s. A shell may have gaps between its marks, so its centre is a mean and needn't be a level. Weight in a distant band can pull a mark far out, and the centre too.", "The shares of the highest filled and the lowest empty state are means over any states that are degenerate with them. Those within 0.3 eV can differ, since a flatter band nearby can outweigh that state.", "The rest of the states lies in shells that aren't named, such as most elements' outer s, or in no orbital, as between the atoms.", "These states are calculated without spin–orbit coupling, which would split Sn 5p.", "The remaining notes are on the crystal's structure and ground state.", "The gap of an oxide of Zn, Cd, In or tetravalent Sn in r²SCAN is often half the real one."], "values": {"filled_shells": {"Sn 5s": {"electrons_per_atom": 0.6, "centre_eV": -7.19, "lower_mark_eV": -8.8, "upper_mark_eV": -4.4}, "Sn 5p": {"electrons_per_atom": 0.9, "centre_eV": -4.55, "lower_mark_eV": -6.9, "upper_mark_eV": -2.5}, "Ge 4s": {"electrons_per_atom": 0.6, "centre_eV": -8.31, "lower_mark_eV": -9.5, "upper_mark_eV": -5.4}, "Ge 4p": {"electrons_per_atom": 1.0, "centre_eV": -5.06, "lower_mark_eV": -7.2, "upper_mark_eV": -3.0}, "O 2p": {"electrons_per_atom": 5.0, "centre_eV": -3.13, "lower_mark_eV": -7.1, "upper_mark_eV": -1.0}}, "shares_within_0.3_eV_of_the_valence_band_top_percent": {"O 2p": 99, "the rest": 1}, "shares_within_0.3_eV_of_the_conduction_band_bottom_percent": {"Ge 4s": 49, "Sn 5s": 10, "O 2p": 8, "Ge 4p": 1, "the rest": 32}, "shares_of_the_highest_filled_state_percent": {"O 2p": 100}, "shares_of_the_lowest_empty_state_percent": {"Ge 4s": 51, "Sn 5s": 11, "O 2p": 4, "Ge 4p": 1, "the rest": 33}}, "structure": {"cell": {"a": 5.914, "b": 6.322, "c": 6.424}, "sites": [["Sn", "2a", 0, 0, 0], ["Ge", "2b", 0, 0.5, 0.5], ["Ge", "4f", 0.2527, 0.5, 0], ["O", "4i", 0, 0, 0.3144], ["O", "4j", 0.5, 0, 0.3107], ["O", "8n", 0.2667, 0.1998, 0]], "relaxed_in": "r²SCAN", "starting_structure": "an ordered model of a disordered alloy, made by putting other elements into a structure from the Materials Project or the Crystallography Open Database and relaxing it with the learned potential PET-OMat"}, "ground_state": {"method": "r²SCAN", "program": "our DFT code", "energy_above_hull_meV_per_atom": 42, "magnetic_order": "none"}, "run_times": {"this_property": ["Our DFT code, r²SCAN single point with density of states (12 atoms, 6×6×6 k-mesh, 13×13×13 k-mesh for the density of states): 12 s on 16 vCPUs (AMD EPYC)."]}}